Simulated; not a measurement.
{"formula": "Tm2CdS4", "space_group": "Fd-3m", "property": "relaxed structure and ground state", "method": {"name": "PBE+D3", "program": "our DFT code", "in_general": "The crystal is relaxed with density functional theory in our DFT code, a plane-wave PAW code, using PBE+D3, with spin. That is PBE, a GGA functional, with the D3(BJ) correction for dispersion forces. DFT starts from a learned potential's guess (PET-MAD or PET-OMat) where that lies near the starting structure, and from the starting structure too where the guess goes far. A few collinear magnetic orders are tried wherever a moment survives, and the relaxation keeps the starting symmetry unless such an order lowers it. All this is at 0 K, for perfectly ordered crystals, without zero-point energy, spin–orbit coupling or a Hubbard U.", "caveats": ["Tm's empty 4f level may really lie below the conduction band, and narrow the gap.", "Holding 4f in the core can leave false steps in formation energy against La and Lu, which keep it in the valence. We haven't measured them in PBE+D3. A frozen 4f shell overstates the lanthanides' contraction. In our r²SCAN tests against measured cells, insulators' volumes were typically 2% too large with Pr or Nd and 1 to 2% too small with Dy to Tm, against 0.5% too large with Y, La or Lu.", "Our PAW files hold the 4f electrons of Tm in the core, as those of a trivalent ion, so its 4f moments and levels are left out unless a method treats that shell by name."]}, "notes": ["Tm is calculated as trivalent, with its 4f electrons held in the core, so their moment and levels are left out. Its PAW file is pslibrary's, regenerated by Quantum ESPRESSO 7.5's atomic code with an added f projector that was set by agreement with VASP."], "structure": {"origin_choice": 2, "cell": {"a": 11.056}, "sites": [["Tm", "16c", 0, 0, 0], ["Cd", "8b", 0.375, 0.375, 0.375], ["S", "32e", 0.2424, 0.2424, 0.2424]], "relaxed_in": "PBE+D3", "starting_structure": "a calculated one from the Materials Project", "before_relaxation": {"space_group": "Fd-3m", "origin_choice": 2, "cell": {"a": 11.115}, "sites": [["Tm", "16c", 0, 0, 0], ["Cd", "8b", 0.375, 0.375, 0.375], ["S", "32e", 0.242, 0.242, 0.242]]}}, "values": {"volume_Å3_per_atom": 24.13, "density_g_per_cm3": 5.69, "formation_energy_eV_per_atom": -1.736, "band_gap_eV": 1.14, "least_direct_gap_eV": 1.14, "magnetic_order_without_4f_moments": "none"}, "notes_on_the_results": {"notes": ["Relaxed Tm₂CdS₄: space group Fd-3m, 14 atoms in the primitive cell, 24.13 Å³ per atom, 5.69 g/cm³", "Neighbours: Tm has 6 S at 2.68 Å [TmS₆ octahedron, angles 86 to 94°]. Cd has 4 S at 2.54 Å [CdS₄ tetrahedron]. S has 1 Cd at 2.54 Å and 3 Tm at 2.68 Å. The shortest Tm–Tm distance is 3.91 Å.", "Formation energy: −1.736 eV per atom, from hcp Tm (space group P6_3/mmc), hcp Cd (space group P6_3/mmc) and orthorhombic S₈ (space group Fddd).", "Holding 4f in the core can leave false steps in formation energy against La and Lu, which keep it in the valence. We haven't measured them in PBE+D3. A frozen 4f shell overstates the lanthanides' contraction. In our r²SCAN tests against measured cells, insulators' volumes were typically 2% too large with Pr or Nd and 1 to 2% too small with Dy to Tm, against 0.5% too large with Y, La or Lu. Tm's empty 4f level may really lie below the conduction band, and narrow the gap.", "Magnetism: no moments survive from a start with parallel spins. Tm's 4f moment is left out, since its 4f electrons are held in the core.", "Band gap (PBE+D3): 1.14 eV, direct, at Γ."]}, "run_times": {"this_calculation": ["The learned potential PET-OMat, first guess at the structure, which DFT may not use (14 atoms): 7 s on 4 vCPUs (AMD EPYC).", "Our DFT code, PBE+D3 single point, 2 runs (14 atoms): 4 s (5×5×5 k-mesh) and 9 s (3×3×3 k-mesh, spin-polarised) on 4 vCPUs (AMD EPYC).", "Our DFT code, PBE+D3 relaxation (14 atoms, 3×3×3 k-mesh, 4 steps): 9 s on 4 vCPUs (AMD EPYC).", "Our DFT code, PBE+D3 single point with band energies, 2 runs (14 atoms, 3×3×3 k-mesh): 2 s (bands at 2 k-points) and 7 s (bands at 20 k-points) on 4 vCPUs (AMD EPYC).", "s-dftd3, D3 dispersion energies at several volumes (14 atoms): 1 s on 4 vCPUs (Intel Xeon).", "Together these used 2.6 vCPU-minutes."]}}